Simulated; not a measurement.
{"formula": "SrAg2SnSe2S2", "space_group": "C2", "property": "lattice thermal conductivity", "of": {"temperature_K": 600}, "method": {"name": "the phonons' Boltzmann equation with three-phonon, four-phonon and isotope scattering, and wave-like tunnelling between branches, on forces from r²SCAN+rVV10", "program": "The DFT code, phono3py 4.13 and FourPhonon 1.3, with our own scripts for the force constants", "known_error": "In our tests near 300 K, some in PBEsol, crystals that were too anharmonic for this method or had imaginary modes came out at 0.3 to 4 times the measured value."}, "notes": ["Se and S are ordered here on sites with like surroundings, over which a real sample may mix them at random. The conductivity is the ordered model's. Scattering by disorder is left out, so the disordered alloy's may be several times lower, above all where it mixes unlike masses.", "Wavevectors q are in the reciprocal axes of the conventional cell.", "The values leave out spin–orbit coupling.", "The remaining notes are on the crystal's structure and ground state.", "r²SCAN+rVV10 puts Cu's and Ag's filled d levels too high, so such a compound's gap is typically 0.6 to 1.1 eV too narrow, and can close."], "caution": "Some of these results are doubtful; see the notes after them.", "values": {"conductivity_W_per_m_K": null}, "structure": {"cell": {"a": 10.641, "b": 7.027, "c": 7.218, "beta": 132.26}, "sites": [["Ag", "4c", 0.1878, 0, 0.6705], ["Sr", "2a", 0, -0.0101, 0], ["Sn", "2b", 0, 0.5036, 0.5], ["Se", "4c", 0.1782, 0.2902, 0.8809], ["S", "4c", 0.1791, 0.6978, 0.485]], "relaxed_in": "r²SCAN+rVV10", "starting_structure": "a calculated one from the Open Quantum Materials Database"}, "ground_state": {"method": "r²SCAN+rVV10", "program": "dft", "energy_above_hull_meV_per_atom": 25, "magnetic_order": "none"}, "notes_on_the_results": {"notes": ["The conductivity isn't settled, since in displacements as large as thermal motion's at 600 K the cubic forces are 31.0% of the harmonic ones, and we trust force constants of the lattice at rest only up to 30%. The fitted force constants give no imaginary phonon.", "Its phonons' widths are on average 20.2% of their frequencies, counting none as over 100%, where we trust this perturbation theory only up to 8%. Without four-phonon scattering, whose calculated rates are unsure once they are so high, the mean width would be 10.4%. The solution itself came to 0.34 W/(m K), as a mean over directions. That and the figures below may be far off, and count as no values. In our tests, crystals that were too anharmonic mostly came out at 0.4 to 0.9 times their measured conductivities, but CuI at 4 times. The force constants were fitted to the forces in 178 randomly displaced supercells, with Born charges found by perturbation theory with r²SCAN.", "By direction, the solution came to 0.31 W/(m K) along a, 0.42 along b and 0.31 along c, and its principal values are 0.28, 0.32 and 0.42. The lowest lies 20° from the normal to b and c.", "The heat capacity is 1.64 MJ/(m³ K). In displacements as large as classical thermal motion's, the cubic forces are 31% of the harmonic ones. The strongest bonds set that figure, which says little of a loosely held atom. Over all the modes, most of which carry little heat, the phonons' widths are on average 20.2% of their frequencies, and would be 10.4% without four-phonon scattering. Four-phonon collisions make 32% of the scattering of those that carry the heat.", "Half of the heat is carried by phonons below 25 cm⁻¹, and nine tenths below 105, in a spectrum that reaches 361 and whose widest gap runs from 271 to 338. Half is carried by free paths of over 3.1 nm, in modes that hold 0.66% of the heat capacity. Half is carried by phonons that are faster than 1.5 km/s, and half by those that live longer than 1.9 ps. These medians follow whichever modes still carry the heat, so more scattering can raise them.", "By frequency, in steps of 20 cm⁻¹ from zero, the shares of the heat are 35, 36, 11, 5, 3, 2, 1, 2 and 2%, with 5% above 180. By branch, counted from the lowest at each wavevector, the first 6 carry 21, 30, 23, 3, 3 and 3%, and the other 18 together 18%.", "These are the 8 modes with the largest shares of the heat on this mesh of 1,386 wavevectors, each with its number of equivalent wavevectors, its frequency, speed and lifetime, and their joint share: branch 3 at q = (0, 1/11, 0), ×2, 18 cm⁻¹, 4.2 km/s, 7.2 ps, 3.9%; branch 3 at q = (1/7, 1/11, 0), ×4, 25 cm⁻¹, 3.3 km/s, 3.9 ps, 3.2%; branch 2 at q = (1/7, 0, 0), ×2, 11 cm⁻¹, 1.8 km/s, 19 ps, 2.7%; branch 3 at q = (1/7, 1/11, −1/9), ×4, 24 cm⁻¹, 3.6 km/s, 2.4 ps, 2.1%; branch 2 at q = (1/7, 1/11, −1/9), ×4, 12 cm⁻¹, 1.7 km/s, 10 ps, 2.0%; branch 1 at q = (1/7, 0, 0), ×2, 9 cm⁻¹, 1.6 km/s, 15 ps, 1.8%; branch 3 at q = (1/7, 0, 0), ×2, 18 cm⁻¹, 2.8 km/s, 5.0 ps, 1.8%; branch 2 at q = (1/7, 1/11, 0), ×4, 14 cm⁻¹, 1.7 km/s, 6.8 ps, 1.5%. The modes nearest Γ also stand for the longer waves that the mesh misses, so their shares, and those of the lowest frequencies, depend on the mesh. The four-phonon rates are sampled at random, so the lifetime and share of a mode that is scattered mostly that way can be far off.", "It would be 23% higher without four-phonon scattering, the same with one isotope of each element, and the same by relaxation times. Tunnelling between modes gives 61% of it, or 0.21 W/(m K), which is left out of the shares of the heat above. Our own correction for the longest sound waves, which phono3py's mesh samples poorly, gives 5% of the conductivity. In grains of 100 nm, whose walls scatter every phonon, it is 0.33 W/(m K), or 97% as much. That includes 0.21 W/(m K) of tunnelling, which was calculated again with the walls' scattering added to the modes' widths. Of the heat in those grains, tunnelling aside, half is carried below 27 cm⁻¹ and nine tenths below 110, and the lowest three branches carry 72%. With tunnelling, the conductivity within such a grain is 0.30 W/(m K) along a, 0.41 along b and 0.31 along c. Tunnelling isn't calculated again for the mean values without four-phonon scattering and with one isotope of each element, but is held at 0.21 W/(m K).", "By the fitted force constants, the lowest optical mode at Γ is 42 cm⁻¹, with 63% of its kinetic energy on Ag, 18% on Se and 11% on Sr; and the lowest mode of the waves that double the cell, at q = (1, 0, 1/2), is 28 cm⁻¹, with 70% of its kinetic energy on Ag, 12% on Se and 12% on Sn. Under 40 cm⁻¹ the fit can be off by tens of cm⁻¹, and can hide a weak instability. A mode can be low because its atoms are heavy, so these shares needn't show which atom is held most loosely.", "At 600 K its phonons are strongly damped. Heat then also shifts their frequencies, which is left out, and can change the value by a third or more.", "A separate calculation of its harmonic spectrum, by frozen waves, found no imaginary mode at its own wavevectors."]}, "run_times": {"this_property": ["Drawing of randomly displaced supercells: 2 s on 4 vCPUs (AMD EPYC).", "r²SCAN+rVV10 single point, 182 runs: from 9 s (24 atoms, 36 k-points) to 72 s (32 atoms, 36 k-points) on 16 vCPUs, summing to 73 min.", "r²SCAN DFPT permittivity and Born charges with their ground state (8 atoms, 108 k-points, further k-points of its own for the field's response): 50 s on 16 vCPUs (AMD EPYC).", "phono3py and FourPhonon, phonon Boltzmann transport with three-phonon scattering and randomly sampled four-phonon processes, after a fit of force constants to given forces (8 atoms, 1,386 three-phonon q-points): 6.0 min on 16 vCPUs (Intel Xeon).", "Together these used 21 vCPU-hours."]}}